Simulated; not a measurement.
{"formula": "HoPO4", "space_group": "I4_1/amd", "property": "the elastic constants, and the bulk, shear and Young's moduli, in a hybrid", "method": {"name": "small strains in a hybrid, starting from the crystal as relaxed in r²SCAN0", "program": "dft", "run_in": "r²SCAN0", "as_run": ["The DFT code strained the relaxed crystal in r²SCAN0. Its stresses are corrected for a coarse k-mesh by runs of r²SCAN."], "in_general": "The crystal is strained slightly along each independent direction, in the hybrid that relaxed it and its own magnetic order. Each cell's atoms are relaxed on a coarse k-mesh, and r²SCAN's change of stress on a fine one corrects for that, except in a magnetic or correlated insulator, or where a strain nearly closes r²SCAN's gap. The moduli are Hill's means at 0 K. The DFT code relaxes the crystal and each strained cell's atoms, and gives the stresses. Our own scripts combine them and fit the constants.", "caveats": ["Our PAW files hold the 4f electrons of Ho in the core, as those of a trivalent ion, so its 4f moments and levels are left out unless a method treats that shell by name."]}, "notes": ["The DFT code strained the relaxed crystal in r²SCAN0. Its stresses are corrected for a coarse k-mesh by runs of r²SCAN."], "caution": "Some of these results are doubtful; see the notes after them.", "structure": {"origin_choice": 2, "cell": {"a": 6.83, "c": 5.967}, "sites": [["Ho", "4a", 0, 0.75, 0.125], ["P", "4b", 0, 0.25, 0.375], ["O", "16h", 0, 0.0749, 0.2151]], "relaxed_in": "r²SCAN0", "starting_structure": "a measured one from the Crystallography Open Database"}, "values": {"bulk_modulus_in_GPa": 166, "shear_modulus_in_GPa": 73, "Young's_modulus_in_GPa": 191}, "notes_on_the_results": {"notes": ["Elastic constants in GPa (atoms relaxed under strains of about 1%, x along a and y in the plane of a and b): C₁₁ = 313, C₁₂ = 33.4, C₁₃ = 108, C₃₃ = 412, C₄₄ = 85.0, C₆₆ = 19.9.", "A polycrystal, by Hill's mean: bulk modulus 166 GPa, shear modulus 73.2 GPa, Young's modulus 191 GPa, Poisson's ratio 0.31. The crystal is so anisotropic that the mean is only a rough guide, since Reuss's and Voigt's bounds put the shear modulus between 55.9 and 90.5 GPa.", "Held at the hybrid's lattice and not its own, and with its atoms relaxed, r²SCAN gives a bulk modulus of 171 GPa and a shear modulus of 71.8 GPa."]}, "run_times": {"this_calculation": ["r²SCAN relaxation in a fixed cell for the elastic constants, 3 runs (12 atoms, 5×5×5 k-mesh): from 11 s (3 steps) to 15 s (4 steps) on 4 vCPUs (Intel Xeon), summing to 40 s.", "r²SCAN relaxation in a fixed cell for the elastic constants, 2 runs (12 atoms, 5×5×5 k-mesh): 8 s (5 steps) and 12 s (6 steps) on 16 vCPUs (AMD EPYC).", "r²SCAN0 relaxation in a fixed cell for the elastic constants, 4 runs (12 atoms, 3×3×3 k-mesh): from 40 s (3 steps) to 2.2 min (4 steps) on 16 vCPUs, summing to 5.7 min.", "r²SCAN single point for the elastic constants, 8 runs (12 atoms): from 4 s (3×3×3 k-mesh) to 10 s (5×5×5 k-mesh) on 4 vCPUs (Intel Xeon), summing to 62 s.", "Together these used 1.7 vCPU-hours."]}}